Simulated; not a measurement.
{"formula": "TiPd9Sn2", "space_group": "P4/mmm", "property": "plasma frequency and Fermi velocity", "method": {"name": "r²SCAN", "program": "The DFT code and BoltzTraP2 26.3.1", "known_error": "In our tests on 28 metals, its plasma frequencies missed the measured ones by 13% in the median and were mostly too high, most of all in the magnets Fe and FeSn, at 1.7 and 2.6 times the measured."}, "notes": ["BoltzTraP2 interpolated the bands from 300 irreducible k-points. The sums over the Fermi surface are at 300 K, without spin–orbit coupling. The plasma frequency is Drude's, unscreened. All electrons are taken to have one mean free path λ, which isn't calculated. Correlations that make electrons heavier are left out."], "structure": {"cell": {"a": 3.969, "c": 11.877}, "sites": [["Ti", "1a", 0, 0, 0], ["Pd", "1c", 0.5, 0.5, 0], ["Pd", "2e", 0, 0.5, 0.5], ["Pd", "2h", 0.5, 0.5, 0.3301], ["Pd", "4i", 0, 0.5, 0.158], ["Sn", "2g", 0, 0, 0.3305]], "relaxed_in": "r²SCAN", "starting_structure": "a calculated one from the Alexandria database"}, "values": {"plasma_frequency_eV": 2.69, "rms_fermi_velocity_1e5_m_per_s": 4.74, "resistivity_times_mean_free_path_1e-16_ohm_m2": 33.2, "lowest_plasma_frequency_eV": 2.42, "highest_plasma_frequency_eV": 2.81, "resistivity_times_mean_free_path_along_best_axis_1e-16_ohm_m2": 30.7, "resistivity_times_mean_free_path_along_worst_axis_1e-16_ohm_m2": 39.9}, "ground_state": {"method": "r²SCAN", "program": "dft", "energy_above_hull_meV_per_atom": 0, "magnetic_order": "none"}, "notes_on_the_results": {"notes": ["The plasma frequency is 2.81 eV in the ab plane and 2.42 along c, with a root mean square of 2.69. On their own k-mesh, these sums have 0.19 states per eV and atom at the Fermi level.", "The resistivity times λ is 30.7 × 10⁻¹⁶ Ω m² in the ab plane and 39.9 along c, with a harmonic mean of 33.2."]}, "run_times": {"this_property": ["r²SCAN single point with band energies (12 atoms, 256 k-points, bands at 56 k-points): 29 s on 4 vCPUs (AMD EPYC).", "r²SCAN single point with band energies, 4 runs (12 atoms, 256 k-points): from 14 s (bands at 126 k-points) to 25 s (bands at 320 k-points) on 16 vCPUs (AMD EPYC), summing to 81 s.", "BoltzTraP2, band interpolation and Boltzmann transport, 3 runs (12 atoms, 10 bands): from 4 s (300 irreducible k-points) to 5 s (126 irreducible k-points) on 4 vCPUs (Intel Xeon), summing to 14 s.", "Together these used 24 vCPU-minutes."]}}